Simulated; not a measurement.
{"formula": "AlVO3", "space_group": "P-1", "property": "dielectric response", "method": {"name": "r²SCAN+U (U = 1 eV on V) finite displacements for the vibrations and the Born charges, by forces and Berry phases, and HSE06 perturbation theory for the electronic permittivity, at 0 K, in its magnetic order", "program": "dft", "known_error": "In our tests of this method on magnetic insulators in which HSE06 gave a value, most of them with a U, the electronic permittivity was typically 5% from the measured one (12 crystals, whose mean errors reached 10%), and the static one typically 7% (15, many measured at room temperature, whose mean errors reached 21%)."}, "notes": ["Perturbation theory here doesn't take r²SCAN with spin, so the electronic permittivity is HSE06's, on the same structure.", "The indices and the reflectance, at normal incidence, hold well below the gap and above the vibrations, and the polarisability is by Clausius and Mossotti's relation. A single permittivity is a mean over directions, and the single index and the reflectance follow from the mean electronic permittivity. The principal indices are listed lowest first, and the birefringence is their spread.", "Tensors have x along a and y in the plane of a and b, and a Born tensor is that of the atom at its site's listed position, with a row for each direction of the field. An element's sites are numbered in the structure's order.", "The listed frequencies are harmonic, at Γ and transverse, with each degenerate set given once. Stability away from Γ wasn't calculated.", "The remaining notes are on the crystal's structure and ground state.", "The crystal's structure is within 0.1 Å of space group R-3.", "In our tests on oxides, the gap in r²SCAN with a U missed measured ones by 0.5 eV on average, and was about as often too wide as too narrow.", "r²SCAN+U can choose the wrong magnetic order, or give one to a crystal that really has none.", "With a U, an order of the d orbitals can distort a crystal far more than it really does."], "caution": "Some of these results are doubtful; see the notes after them.", "values": {"static_permittivity": 15.9, "electronic_permittivity": 4.21, "ionic_permittivity": 11.7, "refractive_index": 2.05, "principal_refractive_indices": [1.978, 2.069, 2.108], "birefringence": 0.13, "reflectance_below_the_gap": 0.119, "electronic_polarisability_Å3_per_formula_unit": 5.76, "static_permittivity_tensor": [[19.5, 3.4, 0.5], [3.4, 14.0, 0.3], [0.5, 0.3, 14.1]], "electronic_permittivity_tensor": [[4.42, -0.05, -0.02], [-0.05, 4.29, -0.05], [-0.02, -0.05, 3.92]], "born_charges_e": [{"site": "Al", "mean": 3.3, "tensor": [[3.1, 0.1, -0.15], [0.06, 3.14, -0.07], [-0.01, 0.02, 3.66]]}, {"site": "V", "mean": 3.51, "tensor": [[4.01, 0.16, 0.23], [-0.2, 3.52, -0.09], [-0.04, -0.07, 3.0]]}, {"site": "O1", "mean": -2.29, "tensor": [[-2.63, 0.3, 0.27], [0.27, -2.0, 0.22], [0.54, 0.33, -2.25]]}, {"site": "O2", "mean": -2.33, "tensor": [[-2.71, -0.69, -0.3], [-0.22, -2.01, -0.44], [0.04, -0.63, -2.26]]}, {"site": "O3", "mean": -2.19, "tensor": [[-1.77, 0.13, -0.05], [0.1, -2.65, 0.37], [-0.53, 0.36, -2.15]]}], "infrared_active_frequencies_cm-1": [246, 336, 348, 357, 382, 481, 504, 516, 536, 582, 599, 650], "permittivity_that_each_adds": [4.16, 0.48, 0.6, 1.46, 1.07, 0.97, 1.09, 0.89, 0.25, 0.26, 0.35, 0.09], "other_optical_frequencies_cm-1": [244, 278, 288, 337, 345, 374, 396, 407, 468, 508, 510, 587, 678, 683, 739], "highest_polar_longitudinal_frequency_cm-1": 824}, "structure": {"cell": {"a": 4.886, "b": 4.891, "c": 5.285, "alpha": 90.08, "beta": 116.94, "gamma": 119.83}, "sites": [["Al", "2i", 0.1996, 0.3505, 0.05], ["V", "2i", 0.2041, 0.8486, 0.5552], ["O", "2i", 0.0057, 0.0579, 0.2398], ["O", "2i", 0.2865, 0.7311, 0.236], ["O", "2i", 0.3254, 0.5558, 0.7629]], "relaxed_in": "r²SCAN+U (U = 1 eV on V)", "starting_structure": "a calculated one from the Materials Project"}, "ground_state": {"method": "r²SCAN+U", "program": "dft", "energy_above_hull_meV_per_atom": 24, "magnetic_order": "antiferromagnetic", "kind_of_order_is_decided_in_this_method": false}, "notes_on_the_results": {"notes": ["Of the 11.7 that the ions add to the mean permittivity, 4.16 comes from the vibration at 246 cm⁻¹ (kinetic energy 77% O and 20% V), 1.46 from that at 357 cm⁻¹ (47% O, 32% V and 21% Al) and 1.09 from that at 504 cm⁻¹ (68% O and 26% Al). The polar vibrations' mean frequency, weighted by what each adds and taken over inverse squares, is 324 cm⁻¹.", "The lowest optical vibration's kinetic energy is 84% V and 13% Al, and the highest one's 99% O.", "Where the gap without exact exchange is narrow or closed, as it is here, HSE06's electronic permittivity can be far off.", "The structure's symmetry forbids piezoelectricity.", "For comparison, the crystal was relaxed again and calculated wholly in PBEsol, with a U of 2.4 eV on V. Its volume there is 0.1% smaller. That gives a mean electronic permittivity of 5.14 and a static one of 15.4, with the lowest vibration at 248 cm⁻¹. That relaxation, and any run in PBEsol with phonons or Berry phases, count in this record's times, but not in its values.", "The remaining notes are on the crystal's structure and ground state.", "The crystal's relaxation began in space group R-3 with 10 atoms in the primitive cell, and didn't keep that symmetry.", "Learned potentials relaxed some other structures of this formula and put them higher, and DFT didn't calculate them, so one may still be lower.", "The magnetic order is undecided, since the states that were compared may fill their orbitals differently."]}, "run_times": {"this_property": ["r²SCAN+U finite-difference Γ-point phonons with their ground state (20 atoms, 140 k-points, spin-polarised): 38 min on 16 vCPUs (AMD EPYC).", "r²SCAN+U single point with Berry-phase polarisation, 31 runs (20 atoms, 336 k-points, spin-polarised): 2.2 to 4.4 min each on 16 vCPUs (AMD EPYC), summing to 2.0 h.", "HSE06 single point (20 atoms, 48 k-points, spin-polarised): 4.7 min on 16 vCPUs (AMD EPYC).", "HSE06 DFPT permittivity and Born charges with their ground state (20 atoms, 48 k-points, spin-polarised): 25 min on 32 vCPUs (AMD EPYC).", "PBEsol+U single point, 4 runs (20 atoms, spin-polarised): from 7 s (32 k-points, light settings) to 13 s (60 k-points) on 4 vCPUs (AMD EPYC), summing to 41 s.", "PBEsol+U single point (20 atoms, 200 k-points, spin-polarised): 16 s on 16 vCPUs (AMD EPYC).", "PBEsol+U search for the lowest filling of the orbitals, 2 runs (20 atoms, 18 k-points, spin-polarised, light settings): 5 to 36 s each on 4 vCPUs (AMD EPYC).", "PBEsol+U relaxation (20 atoms, 60 k-points, spin-polarised, 8 steps): 15 s on 16 vCPUs (AMD EPYC).", "PBEsol+U single point with band energies, 3 runs (20 atoms, 200 k-points, spin-polarised): from 13 s (bands at 15 k-points) to 27 s (bands at 191 k-points) on 16 vCPUs (AMD EPYC), summing to 55 s.", "PBEsol+U DFPT Γ-point phonons, permittivity and Born charges with their ground state (20 atoms, 140 k-points, 192-point k-mesh for the field's response in a reduced basis, spin-polarised): 43 min on 16 vCPUs (AMD EPYC).", "Together these used 68 vCPU-hours."]}}